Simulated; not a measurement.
{"formula": "ZnAl2Se3S", "space_group": "P1", "property": "relaxed structure and formation energy", "method": {"name": "r²SCAN", "program": "dft", "known_error": "On compounds other than oxides and halides in our tests, it missed measured formation enthalpies by 0.06 eV per atom and volumes by 1.6% on average. Its competing phases and elements may have used any of our builds. Put on one zero, their energies agreed within 0.13 meV per atom in nine of ten, but about one magnetic run in fifty ended in another state."}, "notes": ["A learned potential took the relaxation's first steps, and DFT finished it. No distortion of lower symmetry was looked for, except any that an order of spins or orbitals brings, so the crystal may be unstable against one.", "The hull is built from a list of measured and predicted phases of these elements, in the same method. Most of those were relaxed by a learned potential and then loosely by DFT, which in a few left the potential's cell as it was.", "A label such as Al1 counts that element's sites, in the structure's order.", "The formation energy is relative to hcp Zn, fcc Al, trigonal Se and orthorhombic S₈.", "Our list of phases has no other structure of this formula, so none was compared.", "The gap in r²SCAN is typically 20 to 30% too narrow, by our tests."], "structure": {"cell": {"a": 5.504, "b": 5.517, "c": 6.625, "alpha": 114.62, "beta": 113.78, "gamma": 90.62}, "sites": [["Zn", "1a", 0, 0, 0], ["Al", "1a", 0.5109, 0.5101, 0.9999], ["Al", "1a", 0.7537, 0.2659, 0.5098], ["Se", "1a", 0.1349, 0.1237, 0.7368], ["Se", "1a", 0.3843, 0.8765, 0.2668], ["Se", "1a", 0.8911, 0.4033, 0.2669], ["S", "1a", 0.63, 0.6201, 0.7523]], "relaxed_in": "r²SCAN", "before_relaxation": {"source": "a calculated one from the Open Quantum Materials Database", "space_group": "P1", "cell": {"a": 5.542, "b": 5.559, "c": 6.668, "alpha": 114.6, "beta": 113.7, "gamma": 90.74}, "sites": [["Zn", "1a", 0, 0, 0], ["Al", "1a", 0.5111, 0.5108, 0.9998], ["Al", "1a", 0.7539, 0.2671, 0.5104], ["Se", "1a", 0.1353, 0.1221, 0.7344], ["Se", "1a", 0.3835, 0.8753, 0.2683], ["Se", "1a", 0.8932, 0.4069, 0.2684], ["S", "1a", 0.6265, 0.6207, 0.7501]]}}, "values": {"formation_energy_eV_per_atom": -1.039, "energy_above_hull_meV_per_atom": 6, "cohesive_energy_eV_per_atom": 3.78, "band_gap_eV": 2.97, "gap_is_direct": false, "least_direct_gap_eV": 3.02, "density_g_per_cm3": 3.94, "volume_Å3_per_atom": 23.35, "magnetic_order": "none", "dimensions_of_bonding": 3, "is_polar": true, "nearest_neighbours_Å": {"Al–S": 2.27, "Zn–S": 2.36, "Al–Se": 2.39}, "neighbours": {"Zn": "1 S at 2.36 Å and 3 Se (1 at 2.46 and 2 at 2.47 Å) [ZnSSe₃ tetrahedron]", "Al1 and Al2": "1 S at 2.27 to 2.28 Å and 3 Se at 2.39 to 2.40 Å [AlSSe₃ tetrahedron, angles 106 to 114°]", "Se1, Se2 and Se3": "2 Al at 2.39 to 2.40 Å and 1 Zn at 2.46 to 2.47 Å", "S": "2 Al at 2.27 and 2.28 Å and 1 Zn at 2.36 Å"}, "shortest_distances_of_other_pairs_Å": {"Al–Al": 3.75, "Zn–Al": 3.76}, "lowest_mixture_of_other_formulas": [{"formula": "ZnAl2Se4", "space_group": "I-4", "share_of_atoms": 0.75, "formation_energy_eV_per_atom": -0.991, "structure_is_from": "the Materials Project"}, {"formula": "ZnAl2S4", "space_group": "Fd-3m", "share_of_atoms": 0.25, "formation_energy_eV_per_atom": -1.204, "structure_is_from": "the Materials Project"}], "energy_above_that_mixture_meV_per_atom": 6}, "notes_on_the_results": {"notes": ["Through its 3 Se and 1 S, Zn shares corners with 8 Al. Through its 3 Se and 1 S, each Al shares corners with 4 Zn and 4 Al (Al–S/Se–Al 108 to 111°).", "No moments survive from a start with parallel spins.", "The band gap is indirect, from the zone-boundary point k = (0.5, −0.5, 0) to Γ. The least direct gap lies at Γ. Here k is in the reciprocal axes of the conventional cell."]}, "run_times": {"relaxation_and_ground_state": ["The learned potential PET-MAD, first guess at the structure, which DFT may not use (7 atoms): 12 s on 4 vCPUs (AMD EPYC).", "r²SCAN single point (7 atoms, 4×4×4 k-mesh, spin-polarised): 17 s on 4 vCPUs (AMD EPYC).", "r²SCAN single point (7 atoms, 294 k-points): 13 s on 16 vCPUs (AMD EPYC).", "r²SCAN relaxation (7 atoms, 4×4×4 k-mesh, 4 steps): 14 s on 4 vCPUs (AMD EPYC).", "r²SCAN single point with band energies (7 atoms, 4×4×4 k-mesh, bands at 197 k-points): 15 s on 16 vCPUs (AMD EPYC).", "r²SCAN single point with band energies (7 atoms, 4×4×4 k-mesh, bands at 15 k-points): 11 s on 4 vCPUs (AMD EPYC).", "Together these used 11 vCPU-minutes."]}}